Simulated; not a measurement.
{"material": "amorphous Al₀.₆Si₀.₄O₁.₇ on 4H-SiC", "family": "amorphous insulators on GaN and silicon carbide", "design": {"channel": "4H-SiC", "host": "Al", "guest": "Si", "share": 0.4, "nitrogen": 0}, "what": "one cell of amorphous Al₀.₆Si₀.₄O₁.₇", "formula": "Al26O73Si17", "method": "Quenched from the melt with the learned potential PET-MAD, which also gave the vibrations, and relaxed with its cell in r²SCAN (our DFT code). The gap with vibrations is from one snapshot, so its difference from the gap at rest is noisy. A gap is at Γ. It passes over one filled level for every 20 anions, and up to as many empty ones that are spread over fewer than ten atoms. The optical permittivity is from r²SCAN in VASP.", "check_against_measurements": {"summary": "Barriers for holes were compared with 18 photoemission values from three groups, mostly of simple oxides on GaN. A change of insulator within one group's values was 0.63 eV off, against 1.03 eV for predicting no change, but among the metal oxides alone it was hardly better than predicting no change. Barriers for electrons failed the same check (1.6 eV off, no better than no change), and oxynitrides, the interface's own dipole and the other properties are unchecked.", "properties": {"barrier for holes": {"bar": "missed, with an error in a change of 0.63 eV, where 0.5 was allowed and predicting no change gives 1.03", "least_change_taken_as_resolved": "0.65 eV"}}, "failed": {"barrier for electrons": "an error in a change of 1.63 eV, against a bar of 0.50 and 1.60 for predicting no change"}}, "caveats": ["The hybrid's gaps of these glasses can miss those of real films by about 2 eV either way. Silica's is 9.9 eV against a measured 8.9 (Afanas'ev and Stesmans, 2000), and MgO's barriers on GaN are 2.3 eV for holes and 0.1 for electrons, against a measured 1.2 and 2.8 (Supardan and colleagues, 2019)."], "caution": "Some of these results are doubtful; see the notes after them.", "quench_ps": 13.8, "partly_crystallised": false, "density_g_cm3": 2.255, "optical_permittivity_zz": 2.192, "gap_ev": {"r2scan": 4.991, "hse06": 6.058, "dielectric_dependent_pbe0": 8.932, "dielectric_dependent_pbe0_with_vibrations": 8.395}, "cations": {"Al": {"anions_around": 4.269, "median_bond_angstrom": 1.793}, "Si": {"anions_around": 4.0, "median_bond_angstrom": 1.624}}, "largest_force_left_ev_angstrom": 0.053, "structure_from_learned_potential": {"lattice_angstrom": [[11.989, 0.0, 0.0], [0.0, 11.989, 0.0], [0.0, 0.0, 11.989]], "sites_fractional": [["O", 0.1431, 0.8799, 0.9282], ["Si", 0.7634, 0.6178, 0.627], ["O", 0.7958, 0.6108, 0.0728], ["Al", 0.2091, 0.2452, 0.8846], ["Al", 0.9402, 0.068, 0.0959], ["O", 0.8094, 0.0976, 0.0248], ["O", 0.9768, 0.8784, 0.7871], ["Al", 0.8116, 0.4531, 0.7704], ["Al", 0.4827, 0.4318, 0.4076], ["O", 0.6909, 0.5687, 0.7312], ["O", 0.6237, 0.4501, 0.3612], ["O", 0.9248, 0.9961, 0.2371], ["O", 0.291, 0.3442, 0.8284], ["O", 0.0895, 0.4945, 0.5546], ["Si", 0.579, 0.9806, 0.1074], ["O", 0.0712, 0.1155, 0.1097], ["O", 0.6677, 0.6596, 0.2781], ["Al", 0.7844, 0.9834, 0.9328], ["O", 0.937, 0.9487, 0.9936], ["O", 0.2257, 0.9644, 0.7275], ["O", 0.5146, 0.0762, 0.6505], ["Si", 0.7368, 0.3706, 0.3364], ["O", 0.444, 0.1204, 0.8627], ["Al", 0.2737, 0.8448, 0.6371], ["O", 0.3971, 0.3515, 0.3303], ["O", 0.794, 0.0201, 0.7911], ["Al", 0.1214, 0.1586, 0.4559], ["Al", 0.9131, 0.8613, 0.2939], ["O", 0.0829, 0.5143, 0.9086], ["Si", 0.6007, 0.088, 0.5501], ["O", 0.1637, 0.6492, 0.4186], ["Al", 0.4241, 0.3857, 0.8228], ["Si", 0.0978, 0.7602, 0.4556], ["O", 0.3454, 0.9336, 0.9205], ["O", 0.6467, 0.2178, 0.5598], ["Al", 0.7916, 0.2668, 0.572], ["O", 0.9949, 0.72, 0.5416], ["O", 0.6607, 0.2754, 0.0423], ["O", 0.4096, 0.8625, 0.5981], ["O", 0.0016, 0.1501, 0.3829], ["Si", 0.1989, 0.0976, 0.6946], ["O", 0.872, 0.1885, 0.197], ["Si", 0.8244, 0.0345, 0.6623], ["O", 0.2073, 0.4427, 0.3749], ["Al", 0.6207, 0.8267, 0.8853], ["O", 0.1389, 0.1531, 0.7983], ["Al", 0.0065, 0.6279, 0.8703], ["Al", 0.5918, 0.3339, 0.6392], ["O", 0.8022, 0.7481, 0.6387], ["O", 0.8657, 0.1557, 0.625], ["O", 0.1757, 0.8377, 0.5321], ["O", 0.6516, 0.077, 0.18], ["Si", 0.615, 0.3948, 0.0091], ["Al", 0.7395, 0.1899, 0.1228], ["O", 0.6288, 0.9589, 0.9777], ["O", 0.7343, 0.3583, 0.6798], ["O", 0.0199, 0.6757, 0.7356], ["O", 0.4646, 0.5031, 0.7441], ["O", 0.6806, 0.2608, 0.2767], ["Al", 0.3765, 0.0644, 0.9786], ["Si", 0.5284, 0.8117, 0.6311], ["O", 0.2684, 0.775, 0.7687], ["O", 0.5697, 0.6932, 0.9006], ["O", 0.7872, 0.8465, 0.3794], ["O", 0.5875, 0.8559, 0.7453], ["O", 0.7214, 0.445, 0.9235], ["Si", 0.441, 0.1515, 0.7358], ["O", 0.129, 0.0963, 0.5817], ["O", 0.2688, 0.1679, 0.0003], ["Al", 0.8423, 0.7529, 0.0365], ["Al", 0.7134, 0.5486, 0.1883], ["Al", 0.0064, 0.588, 0.6176], ["O", 0.6153, 0.4828, 0.1096], ["O", 0.9313, 0.3757, 0.8209], ["O", 0.7879, 0.0926, 0.3797], ["O", 0.8855, 0.9266, 0.5977], ["O", 0.8657, 0.5778, 0.872], ["O", 0.2319, 0.2273, 0.4064], ["Al", 0.6564, 0.122, 0.3232], ["Si", 0.012, 0.8692, 0.9137], ["Al", 0.7052, 0.8015, 0.2586], ["Si", 0.1953, 0.5288, 0.4773], ["O", 0.8361, 0.7978, 0.1784], ["O", 0.9789, 0.7416, 0.9675], ["O", 0.4972, 0.279, 0.735], ["Si", 0.8989, 0.1145, 0.3086], ["O", 0.0996, 0.304, 0.9725], ["O", 0.6055, 0.8713, 0.1834], ["O", 0.4804, 0.5808, 0.4397], ["O", 0.8015, 0.4535, 0.2532], ["O", 0.7079, 0.0073, 0.5832], ["O", 0.5071, 0.6753, 0.6531], ["O", 0.8718, 0.5342, 0.6466], ["Al", 0.6194, 0.5985, 0.4045], ["Al", 0.4398, 0.5495, 0.5932], ["Al", 0.754, 0.8619, 0.5295], ["Si", 0.0127, 0.4001, 0.9277], ["O", 0.9207, 0.4295, 0.0296], ["O", 0.4565, 0.0291, 0.0951], ["O", 0.7172, 0.6019, 0.5057], ["O", 0.7677, 0.8246, 0.9329], ["O", 0.301, 0.5398, 0.5588], ["O", 0.3206, 0.1542, 0.6757], ["O", 0.5076, 0.4124, 0.5526], ["Al", 0.9457, 0.801, 0.6679], ["Al", 0.5552, 0.6135, 0.7837], ["O", 0.2167, 0.3015, 0.201], ["O", 0.0353, 0.8201, 0.353], ["Al", 0.1642, 0.2199, 0.0961], ["Si", 0.2506, 0.8835, 0.8456], ["Si", 0.8252, 0.511, 0.9827], ["Si", 0.2633, 0.3295, 0.3234], ["O", 0.504, 0.3975, 0.9402], ["O", 0.8046, 0.338, 0.4474], ["O", 0.5645, 0.0725, 0.4231], ["O", 0.6143, 0.8178, 0.5258]]}, "structure_after_r2scan": {"lattice_angstrom": [[12.155, 0.176, -0.36], [0.176, 12.179, -0.077], [-0.36, -0.077, 11.687]], "sites_fractional": [["O", 0.1463, 0.8748, 0.938], ["Si", 0.7615, 0.6204, 0.6247], ["O", 0.8054, 0.61, 0.0805], ["Al", 0.2146, 0.2541, 0.8793], ["Al", 0.9428, 0.0656, 0.0993], ["O", 0.8109, 0.0911, 0.0225], ["O", 0.9761, 0.8721, 0.794], ["Al", 0.8094, 0.4569, 0.7684], ["Al", 0.4812, 0.4331, 0.3968], ["O", 0.6938, 0.572, 0.7288], ["O", 0.6183, 0.4519, 0.3531], ["O", 0.9263, 0.9998, 0.2445], ["O", 0.2945, 0.35, 0.8269], ["O", 0.093, 0.4958, 0.5618], ["Si", 0.5843, 0.9849, 0.1057], ["O", 0.0711, 0.1139, 0.1026], ["O", 0.6648, 0.6619, 0.2733], ["Al", 0.7861, 0.975, 0.9341], ["O", 0.9403, 0.941, 0.0038], ["O", 0.2245, 0.9639, 0.7344], ["O", 0.5138, 0.0782, 0.6422], ["Si", 0.733, 0.3727, 0.3388], ["O", 0.4456, 0.1199, 0.8595], ["Al", 0.2731, 0.8415, 0.6449], ["O", 0.3904, 0.3515, 0.3261], ["O", 0.7922, 0.013, 0.7922], ["Al", 0.1301, 0.1599, 0.4522], ["Al", 0.9042, 0.8685, 0.3002], ["O", 0.0828, 0.5109, 0.9158], ["Si", 0.5985, 0.0908, 0.5449], ["O", 0.1493, 0.6419, 0.4159], ["Al", 0.4242, 0.3898, 0.8146], ["Si", 0.0884, 0.7525, 0.4593], ["O", 0.3431, 0.9408, 0.9336], ["O", 0.6437, 0.2168, 0.5632], ["Al", 0.7862, 0.2631, 0.5805], ["O", 0.9877, 0.7147, 0.5417], ["O", 0.6736, 0.2789, 0.0326], ["O", 0.402, 0.8601, 0.5979], ["O", 0.0048, 0.162, 0.3848], ["Si", 0.2024, 0.0935, 0.6912], ["O", 0.8738, 0.1896, 0.1968], ["Si", 0.822, 0.03, 0.6635], ["O", 0.2001, 0.4369, 0.3775], ["Al", 0.6235, 0.8241, 0.8868], ["O", 0.1459, 0.1626, 0.7879], ["Al", 0.0066, 0.6254, 0.8783], ["Al", 0.5879, 0.3337, 0.64], ["O", 0.7993, 0.7479, 0.6396], ["O", 0.8605, 0.15, 0.633], ["O", 0.1683, 0.8231, 0.543], ["O", 0.6631, 0.0776, 0.1763], ["Si", 0.6259, 0.3978, 0.0031], ["Al", 0.7437, 0.1861, 0.1163], ["O", 0.6309, 0.9551, 0.9768], ["O", 0.729, 0.3584, 0.6851], ["O", 0.016, 0.6712, 0.7413], ["O", 0.471, 0.504, 0.7388], ["O", 0.6816, 0.264, 0.2732], ["Al", 0.3796, 0.0725, 0.9774], ["Si", 0.524, 0.8109, 0.6267], ["O", 0.2747, 0.7774, 0.7803], ["O", 0.5766, 0.6932, 0.9014], ["O", 0.7814, 0.8502, 0.382], ["O", 0.5861, 0.8549, 0.7444], ["O", 0.7275, 0.4496, 0.9217], ["Si", 0.4412, 0.1514, 0.7294], ["O", 0.1345, 0.0837, 0.571], ["O", 0.2711, 0.1722, 0.9981], ["Al", 0.8477, 0.7496, 0.0405], ["Al", 0.7216, 0.552, 0.1902], ["Al", 0.0025, 0.5847, 0.6189], ["O", 0.6261, 0.4852, 0.106], ["O", 0.9301, 0.3787, 0.8181], ["O", 0.7939, 0.1, 0.3845], ["O", 0.88, 0.9218, 0.5991], ["O", 0.8676, 0.5793, 0.8774], ["O", 0.2383, 0.2268, 0.4103], ["Al", 0.6621, 0.1286, 0.3205], ["Si", 0.0159, 0.8632, 0.9246], ["Al", 0.7018, 0.8008, 0.2576], ["Si", 0.1901, 0.5267, 0.4791], ["O", 0.83, 0.801, 0.1811], ["O", 0.9839, 0.7385, 0.9779], ["O", 0.4901, 0.2786, 0.7267], ["Si", 0.9002, 0.1196, 0.3135], ["O", 0.1034, 0.303, 0.9673], ["O", 0.6021, 0.8767, 0.1839], ["O", 0.474, 0.5804, 0.4276], ["O", 0.8018, 0.4548, 0.2657], ["O", 0.7039, 0.0066, 0.5797], ["O", 0.5076, 0.6756, 0.647], ["O", 0.8692, 0.5346, 0.6441], ["Al", 0.6095, 0.5995, 0.3943], ["Al", 0.4413, 0.5517, 0.5842], ["Al", 0.7447, 0.8609, 0.5315], ["Si", 0.0142, 0.4003, 0.9291], ["O", 0.9285, 0.4282, 0.0341], ["O", 0.4666, 0.0437, 0.0961], ["O", 0.7088, 0.6065, 0.5004], ["O", 0.7706, 0.8209, 0.933], ["O", 0.3019, 0.5429, 0.5566], ["O", 0.3196, 0.1471, 0.6678], ["O", 0.5093, 0.4154, 0.5455], ["Al", 0.9428, 0.7966, 0.6704], ["Al", 0.56, 0.6131, 0.7814], ["O", 0.2083, 0.2975, 0.1994], ["O", 0.0267, 0.8183, 0.3557], ["Al", 0.1616, 0.2145, 0.0892], ["Si", 0.2502, 0.8848, 0.8569], ["Si", 0.8317, 0.5115, 0.9872], ["Si", 0.2596, 0.3273, 0.3245], ["O", 0.512, 0.3994, 0.9331], ["O", 0.7966, 0.3378, 0.4577], ["O", 0.5672, 0.08, 0.411], ["O", 0.6059, 0.8204, 0.522]]}, "notes_on_the_results": {"known_limit": "Against 12 measured cases on GaN and SiC, ten of this method's conduction edges were within about 0.8 eV, as often high as low. MgO's was about 3 eV too low, and that of an oxide of Al and Ti 1.5 eV too high. So a change in the barrier for electrons between insulators was no better than predicting none. "}, "run_times": ["r²SCAN and HSE06 on the channel's crystal in our DFT code (8 atoms): 8 s on 16 vCPUs (Intel Xeon).", "melt, quench and vibrations of the glass with PET-MAD, 6 runs (116 atoms): 2,317 to 2,415 s each on 4 vCPUs (AMD EPYC).", "r²SCAN relaxation of the glass in our DFT code, 6 runs (116 atoms): 118 to 211 s each on 16 vCPUs (AMD EPYC, Intel Xeon).", "levels of the glass in our DFT code, once with HSE06 and twice with dielectric-dependent PBE0, 6 runs (116 atoms): 167 to 314 s each on 16 vCPUs (AMD EPYC, Intel Xeon).", "melt and quench of the insulator on the channel with PET-MAD, 10 runs (288 atoms): 636 to 1,595 s each on 16 vCPUs (AMD EPYC, Intel Xeon).", "r²SCAN relaxation of the stack in our DFT code, 10 runs (384 atoms): 119 to 288 s each on 16 vCPUs (AMD EPYC, Intel Xeon)."]}